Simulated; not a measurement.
{"formula": "GaAlSb2", "space_group": "P-4m2", "property": "point defect", "of": {"defect": "Sb on Ga's site"}, "method": {"name": "DD-RSH-CAM supercell at one k-point, with the atoms relaxed from where r²SCAN+rVV10 left them after a search in PBEsol, and corrected for its size, with r²SCAN+rVV10's changes of energy in a larger supercell of 96 atoms", "program": "Our DFT code for the hybrid's energies, with VASP 6.6.1 for the search and the defect's orbitals, our DFT code for the band gap and the permittivities, and pydefect 0.10.1 for the correction", "known_error": "This sort of defect wasn't checked systematically, but donors' levels deeper than 0.1 eV were 0.4 eV from measured ones on average, and anion vacancies' 0.2 eV; those tests had no larger supercell and no relaxation in the hybrid. Those checks against measurement, and any on this hybrid's levels in the notes, took its energies from VASP, and weren't repeated with our DFT code's, which are used here."}, "notes": ["Charges from +2 to −4 were calculated, in a supercell of 48 atoms whose images lie 11.5 Å apart. There, at one mean-value k-point, away from Γ, VASP relaxed 25 defect structures with PBEsol, and then, with r²SCAN+rVV10, the best at each charge that the defect held. A relaxation stops, often at its first step in the second functional, once it is predicted to gain under 4 meV more in the first or 8 meV in the second, and that gain is counted. One that runs out of steps may have up to 50 meV left. The size correction (after Kumagai and Oba) uses a static permittivity of 13.6.", "Only the nearest neighbours are listed, so longer bonds may be left out.", "The remaining notes are on the crystal's structure and ground state.", "Without spin–orbit coupling, a narrow gap in r²SCAN+rVV10 of a compound of Sb, Te, Hg or Tl can be too wide as well as too narrow.", "With spin–orbit coupling a gap in r²SCAN+rVV10 is usually too narrow, so it needn't be nearer the real one than the gap without."], "caution": "Some of these results are doubtful; see the notes after them.", "structure": {"cell": {"a": 4.338, "c": 6.129}, "sites": [["Ga", "1a", 0, 0, 0], ["Al", "1c", 0.5, 0.5, 0.5], ["Sb", "2g", 0, 0.5, 0.2487]], "relaxed_in": "r²SCAN+rVV10", "starting_structure": "an ordered model of a disordered alloy, made by putting other elements into a structure from the Materials Project or the Crystallography Open Database and relaxing it with the learned potential PET-OMat"}, "values": {"host_band_gap_eV": 1.17, "stable_charges": [2, 1, 0], "further_charges_may_be_stable": true, "transition_levels": [{"charges": "+2/+1", "above_valence_band_eV": 0.37, "below_conduction_band_eV": 0.79}, {"charges": "+1/0", "above_valence_band_eV": 0.67, "below_conduction_band_eV": 0.49}], "capture_of_a_carrier": {"charge_before": 0, "captures": "hole", "zero_phonon_line_eV": 0.67, "relaxation_energy_eV": 0.1, "mean_phonon_energy_meV": 23, "huang_rhys_factor": null, "classical_barrier_to_nonradiative_capture_eV": null, "emission_peak_if_radiative_eV": 0.57, "emission_width_at_300_K_eV": 0.18}}, "ground_state": {"method": "r²SCAN+rVV10", "program": "our DFT code", "energy_above_hull_meV_per_atom": 4, "magnetic_order": "none"}, "notes_on_the_results": {"notes": ["VASP then relaxed the perfect cell and seven of the defect's structures in DD-RSH-CAM, on the same lattice but without dispersion forces. The perfect cell's atoms moved by up to 0.01 Å, which gained 0.02 eV, and the defect's structures were given the same moves beforehand. The valence-band top is the perfect cell's highest level, moved by r²SCAN's step from its k-point to the true top, and the gap of 1.2 eV is DD-RSH-CAM's by our DFT code. These values leave out spin–orbit coupling, which narrows the ground state's gap by 0.21 eV. DD-RSH-CAM's share of exact exchange falls from 100% at short range to 8% at long range, which is the inverse of the crystal's electronic permittivity, and is half way between at 0.4 Å. Our DFT code then relaxed each of VASP's DD-RSH-CAM supercells further, with its own PAW files, starting from VASP's spins, and sought no other spin. The hybrid's structures, energies and forces, the potentials for its size corrections and the perfect cell's moves, gain and levels are all our DFT code's. VASP's runs give only the shapes and heights of the defect's orbitals, which decide whether a state counts, and the atoms' shares of the spin.", "With r²SCAN+rVV10, VASP also relaxed the states that are stable or nearly so in a larger supercell, of 96 atoms whose images lie 15.0 Å apart, and corrected them likewise. That changed their energies by −0.02 eV at +2, −0.10 eV at +1 and −0.22 eV at 0. DD-RSH-CAM wasn't run in that cell, and its energies at those charges are given the same changes. A still larger cell might move a level by up to as much again, either way.", "Not every state passed its checks in the larger supercell: at a charge of −1, a carrier that was held in the first cell didn't stay localised there. So that cell gives no settled energy at a charge of −1. Any figure for that charge is only rough, and takes its change from the nearest states that passed, as −0.22 eV at −1.", "As the Fermi level rises through the gap, the defect's charge goes from +2 to +1, then 0. (+2/+1) lies 0.37 eV above the valence-band top and 0.79 eV below the conduction-band bottom. (+1/0) lies 0.67 eV above the valence-band top and 0.49 eV below the conduction-band bottom. It isn't known whether the defect can turn negative.", "At a charge of +2, it has 4 Sb at 2.83 Å, where Ga had 4 Sb at 2.66 Å. At a charge of +1, with one unpaired electron and 80% of the atoms' spin on five Sb, it has 4 Sb at 2.88 Å, where Ga had 4 Sb at 2.66 Å. At a charge of 0, it has 4 Sb at 2.89 to 2.95 Å, where Ga had 4 Sb at 2.66 Å.", "At a charge of −2 it can rearrange, but the best such structure that was found seems to miss being stable by 0.70 eV (which isn't settled) where it comes nearest: it has 1 Al at 2.85 Å and 4 Sb at 2.85 to 3.43 Å, where Ga had 4 Sb at 2.66 Å, and lies 1.1 Å off the site, and one Sb atom has moved 1.2 Å away from the defect's site.", "At a charge of 0 the defect can capture a hole from the valence-band top, which frees 0.67 eV. The atoms then move, and give 0.10 eV to phonons, so the emission peaks at 0.57 eV. By the forces that set off that motion, the phonons' mean energy is 23 meV. That makes the band 0.11 eV wide at half its height in the cold, and 0.18 eV at 300 K. The classical barrier to capture and the Huang–Rhys factor are too sensitive to the small forces that were left on the initial structure to be given. Any error in DD-RSH-CAM's gap passes into these energies. Stiff modes rule the phonons' mean energy, so a Huang–Rhys factor made from it would be a lower bound. This hybrid's light wasn't checked against measurement.", "Another form of this crystal is 1 meV per atom lower, so this one may be unstable to a distortion that this supercell can't hold."]}, "run_times": {"this_property": ["Our DFT code, r²SCAN DFPT permittivity and Born charges with their ground state (4 atoms, 245 k-points, 1,568-point k-mesh for the density and further k-points of its own for the field's response): 80 s on 4 vCPUs (AMD EPYC).", "Our DFT code, RPA@r²SCAN dielectric matrix at one q-point with its ground state (4 atoms, 4 k-points, 1,035 empty bands, 150 eV screening cutoff): 10 s on 16 vCPUs (AMD EPYC).", "Our DFT code, DD-RSH-CAM single point (4 atoms, 108 k-points): 14 s on 16 vCPUs (AMD EPYC).", "Our DFT code, DD-RSH-CAM's screened stand-in single point with band energies (4 atoms, 108 k-points, bands at 2 k-points): 18 s on 16 vCPUs (Intel Xeon).", "Our DFT code, r²SCAN single point, 2 runs (4 atoms): 5 s (72 k-points) and 13 s (360 k-points) on 4 vCPUs.", "Our DFT code, r²SCAN single point with band energies, 5 runs (4 atoms, 245 k-points): from 7 s (bands at 7 k-points) to 17 s (bands at 100 k-points) on 4 vCPUs, summing to 53 s.", "Our DFT code, HSE06 single point with band energies (4 atoms, 108 k-points, bands at 2 k-points): 31 s on 16 vCPUs (Intel Xeon).", "Our DFT code, r²SCAN DFPT Γ-point phonons, permittivity and Born charges with their ground state (4 atoms, 245 k-points, 1,568-point k-mesh for the density and further k-points of its own for the field's response): 66 s on 16 vCPUs (Intel Xeon).", "pydefect, finite-size charge corrections, 40 runs: 2 to 3 s each on 4 vCPUs, summing to 83 s.", "pydefect, finite-size charge corrections, 8 runs: 1 to 4 s each on 16 vCPUs, summing to 20 s.", "Our DFT code, DD-RSH-CAM single point of a supercell (48 atoms, 1 k-point): 71 s on 4 vCPUs (Intel Xeon).", "Our DFT code, DD-RSH-CAM single point of a supercell (48 atoms, 1 k-point, spin-polarised): 2.3 min on 16 vCPUs (Intel Xeon).", "Our DFT code, DD-RSH-CAM further relaxation of a supercell's atoms (48 atoms, 1 k-point, 2 steps): 2.9 min on 4 vCPUs (Intel Xeon).", "Our DFT code, DD-RSH-CAM further relaxation of a supercell's atoms, 7 runs (48 atoms, 1 k-point, 3 steps): from 63 s to 3.3 min (spin-polarised) on 16 vCPUs (Intel Xeon), summing to 14 min.", "Its runs, timed or not, include those on the perfect crystal, and the semilocal search for the defect's structures."]}}